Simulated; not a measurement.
{"formula": "CoNiP", "space_group": "P4/nmm", "property": "plasma frequency and Fermi velocity", "method": {"name": "r²SCAN", "program": "The DFT code and BoltzTraP2 26.3.1", "known_error": "In our tests on 28 metals, its plasma frequencies missed the measured ones by 13% in the median and were mostly too high, most of all in the magnets Fe and FeSn, at 1.7 and 2.6 times the measured."}, "notes": ["BoltzTraP2 interpolated the bands from 288 irreducible k-points. The sums over the Fermi surface are at 300 K, without spin–orbit coupling. The plasma frequency is Drude's, unscreened. All electrons are taken to have one mean free path λ, which isn't calculated. Correlations that make electrons heavier are left out.", "The remaining notes are on the crystal's structure and ground state.", "r²SCAN puts the magnetic metals Cr, Fe and Co too low in energy beside many of their compounds, so one that has been made can seem unstable, most of all where that element is among its competing phases."], "caution": "The crystal's structure or ground state is in some doubt; see the notes after the results.", "values": {"plasma_frequency_eV": 2.86, "rms_fermi_velocity_1e5_m_per_s": 4.9, "resistivity_times_mean_free_path_1e-16_ohm_m2": 31.0, "lowest_plasma_frequency_eV": 2.62, "highest_plasma_frequency_eV": 2.98, "resistivity_times_mean_free_path_along_best_axis_1e-16_ohm_m2": 28.4, "resistivity_times_mean_free_path_along_worst_axis_1e-16_ohm_m2": 38.3}, "structure": {"origin_choice": 2, "cell": {"a": 3.359, "c": 5.671}, "sites": [["Co", "2c", 0.25, 0.25, 0.3687], ["Ni", "2a", 0.75, 0.25, 0], ["P", "2c", 0.25, 0.25, 0.7373]], "relaxed_in": "r²SCAN", "starting_structure": "a calculated one from the Alexandria database"}, "ground_state": {"method": "r²SCAN", "program": "dft", "energy_above_hull_meV_per_atom": 82, "magnetic_order": "none"}, "notes_on_the_results": {"notes": ["The plasma frequency is 2.98 eV in the ab plane and 2.62 along c, with a root mean square of 2.86. On their own k-mesh, these sums have 0.14 states per eV and atom at the Fermi level.", "The resistivity times λ is 28.4 × 10⁻¹⁶ Ω m² in the ab plane and 38.3 along c, with a harmonic mean of 31.0.", "The remaining notes are on the crystal's structure and ground state.", "The crystal lies 82 meV per atom above another structure of this formula, one built by analogy with a form of FeCoP, in space group Pnma."]}, "run_times": {"this_property": ["r²SCAN single point with band energies, 3 runs (6 atoms, 720 k-points): from 11 s (bands at 126 k-points) to 13 s (bands at 288 k-points) on 4 vCPUs (Intel Xeon), summing to 35 s.", "BoltzTraP2, band interpolation and Boltzmann transport, 2 runs (6 atoms, 3 bands): 4 s (126 irreducible k-points) and 5 s (288 irreducible k-points) on 4 vCPUs (Intel Xeon).", "Together these used 2.9 vCPU-minutes."]}}